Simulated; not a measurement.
{"formula": "YPtSb", "space_group": "F-43m", "property": "relaxed structure and ground state", "method": {"name": "BEEF-vdW", "program": "VASP 6.6.1", "in_general": "The crystal is relaxed with density functional theory in VASP, a plane-wave PAW code, using BEEF-vdW, a nonlocal van der Waals functional that was trained on molecules, solids and surfaces, with spin. DFT starts from a learned potential's guess (PET-MAD or PET-OMat) where that lies near the starting structure, and from the starting structure too where the guess goes far. A few collinear magnetic orders are tried wherever a moment survives, and the relaxation keeps the starting symmetry unless such an order lowers it. All this is at 0 K, for perfectly ordered crystals, without zero-point energy, spin–orbit coupling or a Hubbard U. VASP gives the energies, forces and stresses, and our own optimiser moves the atoms and the cell, with the stress corrected for the finite cutoff."}, "values": {"volume_Å3_per_atom": 24.55, "density_g_per_cm3": 9.15, "formation_energy_eV_per_atom": -1.166, "band_gap_eV": 0.0, "magnetic_order": "none"}, "structure": {"cell": {"a": 6.654}, "sites": [["Y", "4a", 0, 0, 0], ["Pt", "4c", 0.25, 0.25, 0.25], ["Sb", "4b", 0.5, 0.5, 0.5]], "relaxed_in": "BEEF-vdW", "starting_structure": "a measured one from the Crystallography Open Database", "before_relaxation": {"space_group": "F-43m", "cell": {"a": 6.516}, "sites": [["Y", "4a", 0, 0, 0], ["Pt", "4c", 0.25, 0.25, 0.25], ["Sb", "4b", 0.5, 0.5, 0.5]]}}, "measured": ["Measured at an unlisted temperature: a = 6.516 Å (Proc. Rare Earth Res. Conf., 11th 2, 642, 1974; COD 1537831). The relaxed volume is 6.5% larger."], "notes_on_the_results": {"notes": ["Relaxed YPtSb: space group F-43m, 3 atoms in the primitive cell, 24.55 Å³ per atom, 9.15 g/cm³", "Neighbours: Y has 4 Pt at 2.88 Å and 6 Sb at 3.33 Å. Pt has 4 Sb at 2.88 Å and 4 Y at 2.88 Å. Sb has 4 Pt at 2.88 Å and 6 Y at 3.33 Å.", "Formation energy: −1.166 eV per atom, from hcp Y (space group P6_3/mmc), fcc Pt (space group Fm-3m, ferromagnetic in BEEF-vdW, unlike the real metal) and rhombohedral Sb (space group R-3m).", "Magnetism: no moments. No lower state came from starting with parallel spins.", "Band gap (BEEF-vdW): none, or under 0.05 eV, as the valence and conduction bands touch or nearly do. The density of states at the Fermi level, averaged over about 0.1 eV, is under 0.02 per eV per atom."]}, "run_times": {"this_calculation": ["VASP, BEEF-vdW single point, 3 runs (3 atoms, light settings): from 18 s (4×4×4 k-mesh, spin-polarised) to 54 s (7×7×7 k-mesh, spin-polarised) on 16 vCPUs (AMD EPYC), summing to 95 s.", "The learned potential PET-OMat, finite-difference Hessian to precondition DFT's relaxation, 2 runs (3 atoms): 6 to 8 s each on 4 vCPUs (AMD EPYC).", "VASP, BEEF-vdW relaxation, 2 runs (3 atoms, 3 steps): 1.8 min (7×7×7 k-mesh) and 2.8 min (12×12×12 k-mesh) on 16 vCPUs (AMD EPYC).", "VASP, BEEF-vdW single point with band energies (3 atoms, 9×9×9 k-mesh, bands at 254 k-points): 3.5 min on 16 vCPUs (AMD EPYC).", "Together these used 2.6 vCPU-hours."]}}